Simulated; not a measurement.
{"formula": "Ca3Ta2O8", "space_group": "I4_1/a", "property": "elastic stiffness", "method": {"name": "r²SCAN, from the stresses under strains of about 1% with the atoms relaxed, at 0 K", "program": "dft", "known_error": "In our tests of r²SCAN on semiconductors and insulators without moments, the bulk modulus was typically 6% from the measured one (167 crystals), and the shear modulus 4%, mostly too high (57)."}, "notes": ["The constants are the independent ones, in Voigt's notation, with x along a and y in the plane of a and b.", "The first three moduli are a polycrystal's, as Hill's means of Reuss's and Voigt's bounds, and they give the sound speeds and the Debye temperature. The hydrostatic bulk modulus is a single crystal's, in the limit of zero pressure. The minimum conductivity is Cahill's estimate of what vibrations alone would carry in the same solid fully disordered, at high temperature, and isn't the crystal's.", "An elastically stable crystal can still have unstable vibrations.", "The values leave out spin–orbit coupling.", "The remaining notes are on the crystal's structure and ground state.", "In a wide-gap oxide of Ti, V, Nb, Ta, Mo or W, the gap in r²SCAN is typically 0 to 15% below the measured edge of absorption, by our tests."], "caution": "The crystal's structure or ground state is in some doubt; see the notes after the results.", "values": {"bulk_modulus_GPa": 130, "shear_modulus_GPa": 62.0, "young_modulus_GPa": 161, "poisson_ratio": 0.29, "elastically_stable": true, "elastic_constants_GPa": {"C11": 203, "C12": 89.1, "C13": 97.0, "C33": 199, "C44": 70.0, "C66": 65.7, "C16": 0.7}, "density_g_per_cm3": 5.93, "hydrostatic_bulk_modulus_GPa": 130, "bulk_modulus_bounds_GPa": [130, 130], "shear_modulus_bounds_GPa": [61.5, 62.5], "universal_anisotropy_index": 0.08, "bulk_over_shear_modulus": 2.1, "young_moduli_along_x_y_z_GPa": [144, 144, 134], "linear_compressibilities_along_x_y_z_per_TPa": [2.6, 2.6, 2.49], "longitudinal_sound_speed_km_per_s": 5.99, "transverse_sound_speed_km_per_s": 3.23, "mean_sound_speed_km_per_s": 3.61, "debye_temperature_K": 455, "minimum_lattice_thermal_conductivity_W_per_m_K": 1.2}, "structure": {"origin_choice": 2, "cell": {"a": 11.668, "c": 10.036}, "sites": [["Ca", "4a", 0, 0.25, 0.125], ["Ca", "4b", 0, 0.25, 0.625], ["Ca", "16f", 0.128, 0.0488, 0.4001], ["Ta", "16f", 0.0806, 0.0565, 0.8742], ["O", "16f", 0.0397, 0.4019, 0.0099], ["O", "16f", 0.0393, 0.4375, 0.7452], ["O", "16f", 0.0546, 0.3869, 0.4437], ["O", "16f", 0.187, 0.4616, 0.2295]], "relaxed_in": "r²SCAN", "starting_structure": "a calculated one from the Materials Project"}, "ground_state": {"method": "r²SCAN", "program": "dft", "energy_above_hull_meV_per_atom": 25, "magnetic_order": "none"}, "notes_on_the_results": {"notes": ["The remaining notes are on the crystal's structure and ground state.", "Learned potentials relaxed some other structures of this formula and put them higher, and DFT didn't calculate them, so one may still be lower."]}, "run_times": {"this_property": ["r²SCAN relaxation in a fixed cell for the elastic constants, 2 runs (52 atoms, 3×3×3 k-mesh): 35 s (7 steps) and 46 s (6 steps) on 16 vCPUs.", "r²SCAN relaxation in a fixed cell for the elastic constants, 2 runs (52 atoms, 3×3×3 k-mesh, 6 steps): 4 to 5 s each on one H100 GPU.", "r²SCAN relaxation in a fixed cell for the elastic constants (52 atoms, 3×3×3 k-mesh, 3 steps): 53 s on 4 vCPUs (Intel Xeon 6975P-C).", "Together these used 25 vCPU-minutes and 9 s of an H100."]}}